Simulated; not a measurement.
{"formula": "Sr2LaRh4Sb3", "space_group": "P-4m2", "property": "Bader charges", "method": {"name": "r²SCAN, with Bader's analysis of the density", "program": "our DFT code", "known_error": "In our tests on over 100 crystals, our DFT code's and VASP's mean charges of an element differed by 0.01 e in the median, and by about 0.3 e at most, in perchlorates, where our DFT code's match a calculation with all the electrons."}, "notes": ["Sites are numbered by element in the order of the structure's list, and are given only where an element's atoms differ by 0.05 e or more.", "A Bader charge is not an oxidation state: in a salt it's usually smaller, and in an alloy it also counts how the atoms share the space.", "Our own script averages the atoms' charges, and gives any maximum of the density on a bond between two like atoms of a non-metal or metalloid to those atoms.", "Electrons between the atoms, as in an electride, count as an atom's unless the density has a maximum there.", "The values leave out spin–orbit coupling."], "caution": "The crystal's structure or ground state is in some doubt; see the notes after the results.", "structure": {"cell": {"a": 4.592, "c": 11.031}, "sites": [["Sr", "2g", 0, 0.5, 0.2719], ["La", "1a", 0, 0, 0], ["Rh", "1c", 0.5, 0.5, 0.5], ["Rh", "1d", 0, 0, 0.5], ["Rh", "2g", 0, 0.5, 0.8578], ["Sb", "1b", 0.5, 0.5, 0], ["Sb", "2g", 0, 0.5, 0.6231]], "relaxed_in": "r²SCAN", "starting_structure": "a calculated one from the Alexandria database"}, "values": {"mean_charges_e": {"Sr": 1.4, "La": 1.26, "Rh": -0.85, "Sb": -0.22}, "charges_of_unlike_sites_e": {"Rh1": -0.63, "Rh2": -0.67, "Rh3": -1.05, "Sb1": -0.54, "Sb2": -0.06}, "mean_basin_volumes_Å3": {"Sr": 19.3, "La": 21.6, "Rh": 23.7, "Sb": 25.9}}, "ground_state": {"method": "r²SCAN", "program": "our DFT code", "energy_above_hull_meV_per_atom": 36, "magnetic_order": "ferromagnetic", "kind_of_order_is_decided_in_this_method": false}, "notes_on_the_results": {"notes": ["The remaining notes are on the crystal's structure and ground state.", "The magnetic order is undecided, since the lowest states are too close to rank with confidence. DFT often gives a metal weak moments that the real one lacks, so this one's may not be real."]}, "run_times": {"this_property": ["Our DFT code, r²SCAN single point with Bader charges (10 atoms, 512 k-points, spin-polarised): 50 s on 16 vCPUs (AMD EPYC)."]}}